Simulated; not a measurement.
{"formula": "HfCoGa", "space_group": "P-62m", "property": "magnetic ordering temperature, exchange couplings and magnons", "method": {"name": "r²SCAN linear response, with a classical Monte Carlo", "program": "The DFT code and UppASD 6.0.2"}, "notes": ["The spins are turned slightly, with all the electrons free to relax, and the energy is mapped on E = −Σ J e·e over pairs of unit vectors, so a positive J favours parallel spins.", "The model leaves out anisotropy, which can hold a collinear order against a small gain.", "The Curie–Weiss temperature is much rougher than an ordering temperature, and can have the wrong sign where couplings compete.", "A coupling's neighbours are the number of such pairs that an atom of its first site has, on average.", "An element's sites are numbered as they come in the structure.", "The values leave out spin–orbit coupling.", "The remaining notes are on the crystal's structure and ground state.", "r²SCAN can give a metal moments that are too large, or that the real one lacks, and can choose the wrong order."], "caution": "Some of these results are doubtful; see the notes after them.", "structure": {"cell": {"a": 6.967, "c": 3.228}, "sites": [["Hf", "3f", 0.398, 0, 0], ["Co", "1a", 0, 0, 0], ["Co", "2d", "1/3", "2/3", 0.5], ["Ga", "3g", 0.7329, 0, 0.5]], "relaxed_in": "r²SCAN", "starting_structure": "a calculated one from the Materials Project"}, "values": {"curie_temperature_K": null, "mean_field_temperature_K": null, "curie_weiss_temperature_K": 176, "model_keeps_the_order": false, "magnon_bandwidth_meV": null, "mean_spins_with_what_they_induce_μB": {"Co1": 0.78, "Co2": 0.51}, "chief_couplings": [{"pair": "Co1–Co1", "distance_Å": 3.23, "neighbours": 2, "spins": "parallel", "J_meV": 31.0}, {"pair": "Co2–Co2", "distance_Å": 3.23, "neighbours": 2, "spins": "parallel", "J_meV": 21.3}, {"pair": "Co2–Co2", "distance_Å": 4.02, "neighbours": 3, "spins": "opposed", "J_meV": -8.4}, {"pair": "Co2–Co2", "distance_Å": 5.16, "neighbours": 6, "spins": "opposed", "J_meV": -2.1}, {"pair": "Co2–Co2", "distance_Å": 6.46, "neighbours": 2, "spins": "parallel", "J_meV": 11.8}, {"pair": "Co2–Co2", "distance_Å": 9.68, "neighbours": 1, "spins": "parallel", "J_meV": 2.6}, {"pair": "Co2–Co2", "distance_Å": 9.68, "neighbours": 1, "spins": "parallel", "J_meV": 1.4}, {"pair": "Co1–Co2", "distance_Å": 4.33, "neighbours": 12, "spins": "half opposed", "J_meV": -2.4}]}, "ground_state": {"method": "r²SCAN", "program": "dft", "energy_above_hull_meV_per_atom": 0, "magnetic_order": "ferrimagnetic", "kind_of_order_is_decided_in_this_method": false}, "notes_on_the_results": {"notes": ["In this calculation it is a metal.", "All of one atom's couplings add up to: Co1 +76.1, Co2 +109 meV. In such a sum each counts as positive where it favours this order. The model fades them out between 12 and 24 Å, and each sum is of the faded ones, though the chief couplings are given whole. Pairs that the crystal's symmetry relates have different couplings in this order, which no Heisenberg model on a rigid lattice would give. The couplings are therefore averaged for all but the magnons, and then add up to: Co1 +72.0, Co2 +107 meV. In the model, parallel spins lie 29 meV per spin above this order, with the structure held.", "Cooled in UppASD, the model ends in a spiral or canted state, 0.19 meV per spin below this order. That gain is 0.4% of the cooled state's energy. In that state the Co1–Co2 pairs at 4.33 Å that are parallel in this order have a mean cosine of −0.09, and the Co1–Co2 pairs at 4.33 Å that are opposed in this order have a mean cosine of −0.09.", "In a classical Monte Carlo (UppASD) the cooled state orders at 288 K, against 412 K in mean field. Since that state isn't the collinear order that was calculated, neither of its temperatures is given as a value. Couplings from small turns may not hold so far from the calculated order, so they suggest only that turning some spins would lower it. Moments this small change their size as they turn, which the model leaves out, so the temperatures may be wrong by a factor of two or more. In a ferrimagnet the Curie–Weiss temperature describes only the susceptibility far above the transition, and says little about the transition itself.", "The response is on a k-mesh of 735 points, with a smearing of 0.1 eV.", "A metal's distant couplings converge slowly. In our test on 142 metals of up to 16 atoms, by the force theorem, a k-mesh 1.5 times as fine, with the couplings faded out by 36 Å, changed the mean-field temperature by a median 1%. It changed those stiffnesses and magnon speeds that we would give as values by a median 3%, and one in ten by over 14%, and it reversed the order's stability against small turns in 9 of the metals.", "The remaining notes are on the crystal's structure and ground state.", "The magnetic order is undecided, since most of the net moment is that of Co spins, alone or in chains or layers, on which the other spins' couplings largely cancel, and no order was obtained that differs only in that these alternate."]}, "run_times": {"this_property": ["r²SCAN single point (9 atoms, 144 k-points, spin-polarised, light settings): 31 s on 4 vCPUs (AMD EPYC).", "r²SCAN single point with exchange couplings (9 atoms, 735 k-points, spin-polarised): 6.9 min on 8 vCPUs (Intel Xeon).", "UppASD, classical Heisenberg Monte Carlo temperature scan with the model's ground state and spin waves (3 spins and 1,911 couplings per cell, supercells of some thousands of spins): 8.0 min on 4 vCPUs (Intel Xeon).", "Together these used 89 vCPU-minutes."]}}